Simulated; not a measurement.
{"formula": "Sr3Ni4Ir2", "space_group": "C2/m", "property": "orbital make-up of the electronic states", "method": {"name": "r²SCAN, with Löwdin's projections of the states", "program": "our DFT code", "known_error": "In our tests on 61 crystals, our DFT code and VASP agreed within 0.05 eV on a centre and 1 point on a share nine times in ten, but another choice of orbitals often changes a share by 10 to 60% of itself, and typically moves a centre by 0.1 eV, or by 0.3 for an early metal's d and 0.7 for a metal's p."}, "notes": ["Our DFT code projects the states on free atoms' orbitals, made orthogonal by Löwdin's method, and our own script averages over energy, so counts and shares are approximate.", "A shell's centre is the mean energy of the middle 80% of its filled states, over all its element's atoms, and its marks are the means around their 10% and 90% points. Its count includes its share of the bonds, so a formally empty shell has one too.", "Energies are from the Fermi level, and states are counted down to −12 eV. A shell may have gaps between its marks, so its centre is a mean and needn't be a level. Weight in a distant band can pull a mark far out, and the centre too.", "Densities of states are of both spins, and are converged to about 5%, except beside narrow peaks and in dips. Those at the Fermi level are averaged over about 0.1 eV, so beside a steep edge they take in its tail.", "The rest of the states lies in shells that aren't named, such as most elements' outer s, or in no orbital, as between the atoms. Most metals' empty p shells aren't projected on, so their neighbours' counts and shares take in part of that weight.", "The empty d shell of Sr is projected on for the shares, and not for the counts.", "The d shell of Sr is wide enough to take in part of the neighbours' states, so its weight at the Fermi level can be too high.", "These states are calculated without spin–orbit coupling, which would split Ir 5d."], "caution": "The crystal's structure or ground state is in some doubt; see the notes after the results.", "values": {"filled_shells": {"Ni 3d": {"electrons_per_atom": 8.9, "centre_eV": -1.84, "lower_mark_eV": -3.6, "upper_mark_eV": -0.7}, "Ir 5d": {"electrons_per_atom": 8.3, "centre_eV": -2.71, "lower_mark_eV": -4.4, "upper_mark_eV": -0.7}}, "states_at_the_fermi_level_per_eV_per_atom": 0.58, "mean_states_per_eV_per_atom_in_ranges_from_the_fermi_level": {"−1.5 to 0 eV": 1.47, "−0.3 to 0 eV": 0.59, "0 to 0.3 eV": 0.82, "0 to 1.5 eV": 0.63}, "shares_at_the_fermi_level_percent": {"Ni 3d": 51, "Ir 5d": 31, "Sr 4d": 8, "the rest": 11}, "states_at_the_fermi_level_per_eV_per_atom_of_its_element": {"Sr 4d": 0.14, "Ni 3d": 0.66, "Ir 5d": 0.8}}, "structure": {"cell": {"a": 10.621, "b": 4.224, "c": 8.307, "beta": 104.82}, "sites": [["Sr", "2a", 0, 0, 0], ["Sr", "4i", 0.3729, 0, 0.6225], ["Ni", "4i", 0.0889, 0, 0.6445], ["Ni", "4i", 0.2445, 0, 0.9168], ["Ir", "4i", 0.3291, 0, 0.2229]], "relaxed_in": "r²SCAN", "starting_structure": "a calculated one from the Alexandria database"}, "ground_state": {"method": "r²SCAN", "program": "our DFT code", "energy_above_hull_meV_per_atom": 33, "magnetic_order": "antiferromagnetic", "kind_of_order_is_decided_in_this_method": false}, "notes_on_the_results": {"notes": ["Within 1.5 eV of the Fermi level the density of states, per eV and atom and averaged over about 0.1 eV, is highest (2.76) at the lower end of that range. Within 1.5 eV of the Fermi level it is lowest (0.46) at +0.85 eV.", "The remaining notes are on the crystal's structure and ground state.", "The magnetic order is undecided, since the lowest states are too close to rank with confidence. DFT often gives a metal weak moments that the real one lacks, so this one's may not be real."]}, "run_times": {"this_property": ["Our DFT code, r²SCAN single point with density of states, 2 runs (18 atoms, 180 k-points, 896-point k-mesh for the density of states, spin-polarised): 2.0 to 2.5 min each on 16 vCPUs (AMD EPYC).", "Of these, the runs added for the analysis of the shells (methods run: r²SCAN) used 33 vCPU-minutes.", "Of these, the runs added for the analysis of the Fermi level (methods run: r²SCAN) used 39 vCPU-minutes.", "A calculation may also rest on runs that weren't added for it."]}}